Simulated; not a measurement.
{"material": "amorphous Ta₆₅Al₃₅ oxide", "nominal_atomic_percent": {"Al": 11.11, "O": 68.25, "Ta": 20.63}, "how_its_cells_were_made": "The learned potential PET-MAD-S 1.6 cooled 6 melts of about 101 atoms (starting temperature 4200 to 4400 K) at 93 to 98 K/ps, with its pressure corrected to DFT's, to 45% of their starting temperature, and then to 300 K in a few ps. VASP, in r²SCAN+rVV10 without spin, then relaxed each glass's atoms and volume at 0 K. Springs kept the hot anions from pairing. So fast a quench leaves more disorder than a real glass has, and the composition may really crystallise or unmix.", "cell": "Number 6 of 6. One cell's values scatter about the glass's.", "atoms_in_the_cell": {"Al": 11, "O": 69, "Ta": 21}, "structure": {"method": "A learned potential's quench, last relaxed in r²SCAN+rVV10 by our DFT code.", "cubic_cell_side_angstrom": 11.141, "positions_angstrom": {"Al": [[9.68, 3.48, 7.17], [8.22, 4.48, 4.39], [7.24, 6.86, 6.36], [3.22, 5.27, 6.03], [0.46, 10.93, 2.2], [1.63, 4.28, 10.57], [11.07, 6.11, 8.62], [1.35, 7.14, 10.67], [9.3, 10.82, 10.65], [4.32, 8.65, 9.78], [2.78, 9.71, 0.64]], "O": [[5.58, 4.46, 0.88], [4.3, 5.66, 3.06], [4.92, 6.98, 9.65], [1.02, 0.48, 3.83], [1.98, 2.67, 10.09], [3.33, 2.44, 1.69], [4.63, 0.84, 9.08], [10.07, 9.48, 0.34], [1.52, 5.17, 5.7], [6.97, 3.49, 5.08], [9.74, 4.18, 5.4], [6.0, 1.89, 0.26], [6.23, 5.77, 7.25], [6.25, 7.48, 2.95], [9.49, 8.21, 4.96], [8.19, 7.7, 7.53], [0.01, 6.15, 3.6], [8.43, 3.13, 0.38], [3.38, 9.29, 8.42], [10.81, 7.33, 9.95], [7.89, 6.18, 4.84], [3.52, 5.18, 7.76], [5.63, 11.06, 1.71], [2.87, 4.98, 0.48], [10.56, 3.58, 2.9], [9.36, 5.86, 0.73], [3.0, 10.47, 2.24], [3.97, 6.76, 5.44], [4.59, 10.5, 6.55], [0.12, 3.98, 0.23], [10.35, 1.08, 10.44], [0.95, 1.53, 1.55], [2.96, 7.84, 2.73], [9.84, 0.12, 2.17], [4.31, 10.05, 10.99], [3.61, 1.46, 4.05], [2.72, 8.22, 10.8], [2.04, 4.07, 3.13], [6.39, 8.14, 5.48], [0.31, 9.26, 2.79], [9.22, 10.12, 9.02], [8.05, 7.93, 10.25], [7.64, 9.85, 3.92], [5.43, 3.08, 2.97], [7.33, 10.23, 6.97], [5.52, 1.97, 6.75], [5.72, 3.76, 9.24], [8.04, 2.95, 7.64], [10.19, 4.74, 8.18], [1.34, 8.08, 4.92], [6.0, 0.61, 4.52], [7.64, 1.75, 2.67], [4.74, 9.45, 4.05], [0.1, 7.31, 7.36], [2.14, 0.69, 6.65], [8.88, 7.88, 2.17], [10.74, 2.07, 7.02], [1.43, 5.72, 9.57], [9.62, 0.92, 4.84], [7.14, 0.82, 9.27], [1.06, 2.64, 4.86], [11.11, 10.28, 6.37], [7.66, 10.67, 0.17], [1.83, 0.17, 9.27], [1.25, 10.55, 0.52], [6.0, 9.48, 9.38], [0.7, 7.13, 1.15], [8.05, 4.37, 2.63], [4.11, 3.91, 5.36]], "Ta": [[1.98, 2.13, 3.09], [5.35, 2.64, 4.91], [11.03, 8.46, 5.97], [7.75, 9.15, 8.63], [4.51, 11.09, 3.1], [3.32, 11.08, 8.04], [6.09, 10.1, 5.62], [8.59, 0.39, 3.44], [1.03, 1.15, 10.66], [5.96, 0.08, 10.77], [9.74, 4.15, 1.26], [3.93, 4.26, 1.82], [0.35, 4.46, 4.43], [1.07, 7.64, 2.95], [6.49, 2.27, 8.32], [0.44, 0.95, 5.81], [9.5, 7.74, 0.21], [6.82, 3.11, 1.49], [4.51, 7.38, 3.79], [5.09, 5.45, 8.64], [7.95, 7.92, 3.7]]}}, "density": {"method": "The volume that VASP's r²SCAN+rVV10 gave after the learned potential's quench.", "known_error": "It was 4% from the measured density (root mean square) in 45 oxide glasses and dense films.", "g_per_cm3": 6.25}, "thermal_conductivity": {"method": "Calculated by the harmonic theory of Allen and Feldman, in r²SCAN+rVV10 without spin, by our plane-wave PAW DFT code. That relaxed the cell's atoms again at its volume, to 0.003 eV/Å, and found its force constants by perturbation theory, at 500 eV and Γ. They were interpolated to 4×4×4 wavevectors, with the long-ranged forces of the Born charges. A mode's diffusivity sums its couplings to the others by the heat flux, and we gave that sum's delta function a Gaussian's standard deviation of 1.2 meV, which is four spacings of the lower half of the modes. The modes have Bose–Einstein statistics, and the structure is frozen at every temperature. Anharmonicity, the long free paths of sound waves, any electrons' heat and a film's interfaces are left out.", "known_error": "It usually reads low, and it failed its check on films. For about 55 bulk oxide glasses at room temperature, it gave a median 0.8 of the measured value, and 0.65 to 1.1 for eight in ten. About a quarter of those were measured as diffusivities, which we multiplied by our own heat capacities. For 19 oxide and nitride films the median was 0.8 too, but that range was 0.5 to 1.6, and it predicted the changes between one laboratory's films no better than assuming none. In–Zn and In–Ga–Zn oxides read 0.45 to 0.75, and no oxide of Hf or Zr could be checked. Other temperatures are nearly unchecked, and the cold values can be much lower still, as Si₃N₄'s was at 100 K.", "at_300_k_w_per_m_k": 0.664, "along_x_y_and_z_at_300_k_w_per_m_k": [0.67, 0.677, 0.643], "by_temperature_w_per_m_k": {"100 K": 0.346, "150 K": 0.467, "200 K": 0.552, "250 K": 0.616, "300 K": 0.664, "400 K": 0.728, "500 K": 0.767, "600 K": 0.792}}, "dielectric_response": {"method": "Perturbation theory in r²SCAN+rVV10 by our DFT code, on a shifted 2×2×2 mesh, with the ions' part from the harmonic modes at Γ. One soft mode can dominate that part in a cell.", "known_error": "These weren't themselves checked against measurements. In 356 oxide cells both constants were a median 2% above those of a method in VASP, whose static constant erred by about 25% against measured oxides. That one was 1.6 to 1.8 times too high for five of nine films with much La or Zr, and only 0.4 to 0.6 of the four highest measured constants, those of Nb₂O₅, SrTa₂O₆, LaLuO₃ and a bismuth borate.", "electronic_dielectric_constant": 3.62, "static_dielectric_constant": 14.2, "mean_born_charges_e": {"Al": 3.21, "O": -2.18, "Ta": 5.5}}, "run_times": ["r²SCAN+rVV10 relaxation, perturbation theory with a field and Allen–Feldman sums in our DFT code (101 atoms): 461 s on 16 vCPUs (AMD EPYC)."]}